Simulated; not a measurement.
{"series": "On fluorinated monoclinic ZrO₂(-111), with 18.0 F per nm², MCl₃ hands one Cl to one Zr atom, and leaves with one of the surface's halogen atoms", "what_changes": "the central atom M", "about": "These values are gathered from the members' own records, and the series may have further members that aren't given here. A pair of members is compared in the methods that have both. The methods disagree on it if two put it in opposite orders, each by more than any stated margin, and it's otherwise too close to tell if one is within that margin. Signs are counted likewise. A percentage is null where the mean size is within the margin. Agreement between methods doesn't show that they're right.", "quantities": [{"quantity": "the barrier from the lowest earlier minimum on the surface to the saddle, in eV", "methods_and_checks": ["A model of a step in thermal atomic layer etching. Materials and reagents are varied systematically, so this pair needn't be a known or workable etch. A star marks what is bound to the surface. Each gas is the one written molecule, though some would condense or form dimers, as those of Al and Ga do strongly. Plane-wave PAW DFT on slabs in the DFT code, with no zero-point terms. A learned potential proposed the structures, r²SCAN+rVV10 converged them, and any other method is a single point on those. This sort missed our check against the temperatures at which chlorosilanes begin to exchange Cl for F on fluoride powders, which tests only an order. Over 14 cases, the path's highest point over the free reagent in r²SCAN+rVV10 put 16 of 22 like pairs (73%) in the measured order, where the mark was 75% and chance gives 50%. No other reagent or sort of surface was tested. Si(CH₃)₄, which doesn't react, lay above SiCl₄ on 5 of the 5 fluorides that have both values, where the mark was 5 of 6. No single step's measured barrier was found. RPBE has no dispersion term, so can put a state that dispersion binds, as it does a large adsorbed molecule, far too high. The methods' agreement is therefore also counted without it. A search with twice the effort and another seed led DFT to a highest saddle or a product over 0.1 eV lower in 8 of 28 repeated cases (by up to 1.19 eV), and to another sort of outcome in 3. On bare oxides alone, it found a lower one in 4 of 7. "], "members": [{"member": "Al", "note": "F* + AlCl₃ → Cl* + AlFCl₂. Al goes to a bridging F of the same Zr atom. The path starts after a move of one of the surface's F, whose barrier is unknown. In r²SCAN+rVV10 this path's own products lie 1.0 eV above the saddle. It's on the prepared surface, which can rebuild to a lower form. Its own record lists a doubt.", "r²SCAN+rVV10": 0.7, "HSE06-D3(BJ)": 0.78, "rev-vdW-DF2": 0.74, "RPBE": 0.97, "ωB97M-V": 0.72}, {"member": "B", "note": "F* + BCl₃ → Cl* + BFCl₂. B goes to a terminal F that isn't bonded to that Zr atom. The path starts after a move of one of the surface's F, whose barrier is unknown. It's on the prepared surface, which can rebuild to a lower form. Its own record lists a doubt.", "r²SCAN+rVV10": 0.45, "HSE06-D3(BJ)": 0.52, "rev-vdW-DF2": 0.54, "RPBE": 1.17, "ωB97M-V": 0.4}, {"member": "Ga", "note": "F* + GaCl₃ → Cl* + GaFCl₂. Ga goes to a bridging F that isn't bonded to that Zr atom. The Ga–F bond is already made at the path's start, and its forming may have a barrier. The path starts after a move of one of the surface's F, whose barrier is unknown. In r²SCAN+rVV10 this path's own products lie 1.1 eV above the saddle. In r²SCAN+rVV10 another proposed path, which wasn't followed, has a saddle 0.2 eV lower. It's on the prepared surface, which can rebuild to a lower form. Its own record lists a doubt. It counts from the gas bound at another site.", "r²SCAN+rVV10": 0.69, "HSE06-D3(BJ)": 0.78, "rev-vdW-DF2": 0.73, "RPBE": 0.83, "ωB97M-V": 0.73}], "agreement": {"margin": 0.03, "all methods but RPBE": {"on_each_member's_sign": {"agree": 3, "disagree": 0}, "on_each_pair's_order": {"agree": 2, "disagree": 0, "too_close_to_tell": 1}}, "all methods": {"on_each_member's_sign": {"agree": 3, "disagree": 0}, "on_each_pair's_order": {"agree": 0, "disagree": 2, "too_close_to_tell": 1}}, "HSE06-D3(BJ) against r²SCAN+rVV10": {"on_each_member's_sign": {"agree": 3, "disagree": 0}, "on_each_pair's_order": {"agree": 2, "disagree": 0, "too_close_to_tell": 1}, "mean_difference": 0.08, "mean_absolute_difference_as_percent_of_the_mean_size": 13.0, "mean_absolute_difference_in_changes_between_members_as_percent_of_their_mean_size": 8.0}, "rev-vdW-DF2 against r²SCAN+rVV10": {"on_each_member's_sign": {"agree": 3, "disagree": 0}, "on_each_pair's_order": {"agree": 2, "disagree": 0, "too_close_to_tell": 1}, "mean_difference": 0.0567, "mean_absolute_difference_as_percent_of_the_mean_size": 9.2, "mean_absolute_difference_in_changes_between_members_as_percent_of_their_mean_size": 20.0}, "ωB97M-V against r²SCAN+rVV10": {"on_each_member's_sign": {"agree": 3, "disagree": 0}, "on_each_pair's_order": {"agree": 2, "disagree": 0, "too_close_to_tell": 1}, "mean_difference": 0.00333, "mean_absolute_difference_as_percent_of_the_mean_size": 6.0, "mean_absolute_difference_in_changes_between_members_as_percent_of_their_mean_size": 36.0}, "RPBE against r²SCAN+rVV10": {"on_each_member's_sign": {"agree": 3, "disagree": 0}, "on_each_pair's_order": {"agree": 0, "disagree": 2, "too_close_to_tell": 1}, "mean_difference": 0.377, "mean_absolute_difference_as_percent_of_the_mean_size": 61.4, "mean_absolute_difference_in_changes_between_members_as_percent_of_their_mean_size": 232.0}}}, {"quantity": "the largest rise on the whole way from the reactants to the products, any desorption included, in eV", "methods_and_checks": ["A model of a step in thermal atomic layer etching. Materials and reagents are varied systematically, so this pair needn't be a known or workable etch. A star marks what is bound to the surface. Each gas is the one written molecule, though some would condense or form dimers, as those of Al and Ga do strongly. Plane-wave PAW DFT on slabs in the DFT code, with no zero-point terms. A learned potential proposed the structures, r²SCAN+rVV10 converged them, and any other method is a single point on those. This sort missed our check against the temperatures at which chlorosilanes begin to exchange Cl for F on fluoride powders, which tests only an order. Over 14 cases, the path's highest point over the free reagent in r²SCAN+rVV10 put 16 of 22 like pairs (73%) in the measured order, where the mark was 75% and chance gives 50%. No other reagent or sort of surface was tested. Si(CH₃)₄, which doesn't react, lay above SiCl₄ on 5 of the 5 fluorides that have both values, where the mark was 5 of 6. No single step's measured barrier was found. RPBE has no dispersion term, so can put a state that dispersion binds, as it does a large adsorbed molecule, far too high. The methods' agreement is therefore also counted without it. A search with twice the effort and another seed led DFT to a highest saddle or a product over 0.1 eV lower in 8 of 28 repeated cases (by up to 1.19 eV), and to another sort of outcome in 3. On bare oxides alone, it found a lower one in 4 of 7. "], "members": [{"member": "Al", "note": "F* + AlCl₃ → Cl* + AlFCl₂. Al goes to a bridging F of the same Zr atom. The path starts after a move of one of the surface's F, whose barrier is unknown. In r²SCAN+rVV10 this path's own products lie 1.0 eV above the saddle. It's on the prepared surface, which can rebuild to a lower form. In r²SCAN+rVV10 it is the leaving molecule's desorption (with any later settling of the surface), after the exchange, from the most strongly bound state that a separate search found, into which no path was calculated. Along the path alone it's 1.67 eV. Its own record lists a doubt.", "r²SCAN+rVV10": 1.94, "HSE06-D3(BJ)": 1.97, "rev-vdW-DF2": 1.55, "RPBE": 1.18, "ωB97M-V": 1.95}, {"member": "B", "note": "F* + BCl₃ → Cl* + BFCl₂. B goes to a terminal F that isn't bonded to that Zr atom. The path starts after a move of one of the surface's F, whose barrier is unknown. A rearrangement probably hides the desorption's cost, so it may be far too low. It's on the prepared surface, which can rebuild to a lower form. Its own record lists a doubt.", "r²SCAN+rVV10": 0.45, "HSE06-D3(BJ)": 0.52, "rev-vdW-DF2": 0.54, "RPBE": 1.51, "ωB97M-V": 0.4}, {"member": "Ga", "note": "F* + GaCl₃ → Cl* + GaFCl₂. Ga goes to a bridging F that isn't bonded to that Zr atom. The Ga–F bond is already made at the path's start, and its forming may have a barrier. The path starts after a move of one of the surface's F, whose barrier is unknown. In r²SCAN+rVV10 this path's own products lie 1.1 eV above the saddle. In r²SCAN+rVV10 another proposed path, which wasn't followed, has a saddle 0.2 eV lower. It's on the prepared surface, which can rebuild to a lower form. Its own record lists a doubt. It counts from the gas bound at another site.", "r²SCAN+rVV10": 1.75, "HSE06-D3(BJ)": 1.84, "rev-vdW-DF2": 1.43, "RPBE": 1.19, "ωB97M-V": 1.79}], "agreement": {"margin": 0.03, "all methods but RPBE": {"on_each_member's_sign": {"agree": 3, "disagree": 0}, "on_each_pair's_order": {"agree": 3, "disagree": 0}}, "all methods": {"on_each_member's_sign": {"agree": 3, "disagree": 0}, "on_each_pair's_order": {"agree": 0, "disagree": 2, "too_close_to_tell": 1}}, "HSE06-D3(BJ) against r²SCAN+rVV10": {"on_each_member's_sign": {"agree": 3, "disagree": 0}, "on_each_pair's_order": {"agree": 3, "disagree": 0}, "mean_difference": 0.0633, "mean_absolute_difference_as_percent_of_the_mean_size": 4.6, "mean_absolute_difference_in_changes_between_members_as_percent_of_their_mean_size": 4.0}, "rev-vdW-DF2 against r²SCAN+rVV10": {"on_each_member's_sign": {"agree": 3, "disagree": 0}, "on_each_pair's_order": {"agree": 3, "disagree": 0}, "mean_difference": -0.207, "mean_absolute_difference_as_percent_of_the_mean_size": 19.3, "mean_absolute_difference_in_changes_between_members_as_percent_of_their_mean_size": 32.2}, "ωB97M-V against r²SCAN+rVV10": {"on_each_member's_sign": {"agree": 3, "disagree": 0}, "on_each_pair's_order": {"agree": 3, "disagree": 0}, "mean_difference": 0.0, "mean_absolute_difference_as_percent_of_the_mean_size": 2.4, "mean_absolute_difference_in_changes_between_members_as_percent_of_their_mean_size": 6.0}, "RPBE against r²SCAN+rVV10": {"on_each_member's_sign": {"agree": 3, "disagree": 0}, "on_each_pair's_order": {"agree": 0, "disagree": 2, "too_close_to_tell": 1}, "mean_difference": -0.0867, "mean_absolute_difference_as_percent_of_the_mean_size": 57.5, "mean_absolute_difference_in_changes_between_members_as_percent_of_their_mean_size": 122.1}}}, {"quantity": "the saddle's energy from the gas, in eV", "methods_and_checks": ["A model of a step in thermal atomic layer etching. Materials and reagents are varied systematically, so this pair needn't be a known or workable etch. A star marks what is bound to the surface. Each gas is the one written molecule, though some would condense or form dimers, as those of Al and Ga do strongly. Plane-wave PAW DFT on slabs in the DFT code, with no zero-point terms. A learned potential proposed the structures, r²SCAN+rVV10 converged them, and any other method is a single point on those. This sort missed our check against the temperatures at which chlorosilanes begin to exchange Cl for F on fluoride powders, which tests only an order. Over 14 cases, the path's highest point over the free reagent in r²SCAN+rVV10 put 16 of 22 like pairs (73%) in the measured order, where the mark was 75% and chance gives 50%. No other reagent or sort of surface was tested. Si(CH₃)₄, which doesn't react, lay above SiCl₄ on 5 of the 5 fluorides that have both values, where the mark was 5 of 6. No single step's measured barrier was found. RPBE has no dispersion term, so can put a state that dispersion binds, as it does a large adsorbed molecule, far too high. The methods' agreement is therefore also counted without it. A search with twice the effort and another seed led DFT to a highest saddle or a product over 0.1 eV lower in 8 of 28 repeated cases (by up to 1.19 eV), and to another sort of outcome in 3. On bare oxides alone, it found a lower one in 4 of 7. "], "members": [{"member": "Al", "note": "F* + AlCl₃ → Cl* + AlFCl₂. Al goes to a bridging F of the same Zr atom. The path starts after a move of one of the surface's F, whose barrier is unknown. In r²SCAN+rVV10 this path's own products lie 1.0 eV above the saddle. It's on the prepared surface, which can rebuild to a lower form. Its own record lists a doubt.", "r²SCAN+rVV10": -0.8, "HSE06-D3(BJ)": -0.78, "rev-vdW-DF2": -0.39, "RPBE": 1.18, "ωB97M-V": -0.84}, {"member": "B", "note": "F* + BCl₃ → Cl* + BFCl₂. B goes to a terminal F that isn't bonded to that Zr atom. The path starts after a move of one of the surface's F, whose barrier is unknown. It's on the prepared surface, which can rebuild to a lower form. Its own record lists a doubt.", "r²SCAN+rVV10": 0.0, "HSE06-D3(BJ)": 0.0, "rev-vdW-DF2": 0.21, "RPBE": 1.51, "ωB97M-V": -0.09}, {"member": "Ga", "note": "F* + GaCl₃ → Cl* + GaFCl₂. Ga goes to a bridging F that isn't bonded to that Zr atom. The Ga–F bond is already made at the path's start, and its forming may have a barrier. The path starts after a move of one of the surface's F, whose barrier is unknown. In r²SCAN+rVV10 this path's own products lie 1.1 eV above the saddle. In r²SCAN+rVV10 another proposed path, which wasn't followed, has a saddle 0.2 eV lower. It's on the prepared surface, which can rebuild to a lower form. Its own record lists a doubt.", "r²SCAN+rVV10": -0.3, "HSE06-D3(BJ)": -0.36, "rev-vdW-DF2": 0.04, "RPBE": 1.19, "ωB97M-V": -0.29}], "agreement": {"margin": 0.03, "all methods but RPBE": {"on_each_member's_sign": {"agree": 1, "disagree": 2}, "on_each_pair's_order": {"agree": 3, "disagree": 0}}, "all methods": {"on_each_member's_sign": {"agree": 0, "disagree": 3}, "on_each_pair's_order": {"agree": 2, "disagree": 0, "too_close_to_tell": 1}}, "HSE06-D3(BJ) against r²SCAN+rVV10": {"on_each_member's_sign": {"agree": 2, "disagree": 0, "too_close_to_tell": 1}, "on_each_pair's_order": {"agree": 3, "disagree": 0}, "mean_difference": -0.0133, "mean_absolute_difference_as_percent_of_the_mean_size": 7.3, "mean_absolute_difference_in_changes_between_members_as_percent_of_their_mean_size": 10.0}, "rev-vdW-DF2 against r²SCAN+rVV10": {"on_each_member's_sign": {"agree": 1, "disagree": 1, "too_close_to_tell": 1}, "on_each_pair's_order": {"agree": 3, "disagree": 0}, "mean_difference": 0.32, "mean_absolute_difference_as_percent_of_the_mean_size": 87.3, "mean_absolute_difference_in_changes_between_members_as_percent_of_their_mean_size": 25.0}, "ωB97M-V against r²SCAN+rVV10": {"on_each_member's_sign": {"agree": 2, "disagree": 0, "too_close_to_tell": 1}, "on_each_pair's_order": {"agree": 3, "disagree": 0}, "mean_difference": -0.04, "mean_absolute_difference_as_percent_of_the_mean_size": 12.7, "mean_absolute_difference_in_changes_between_members_as_percent_of_their_mean_size": 12.5}, "RPBE against r²SCAN+rVV10": {"on_each_member's_sign": {"agree": 0, "disagree": 2, "too_close_to_tell": 1}, "on_each_pair's_order": {"agree": 2, "disagree": 0, "too_close_to_tell": 1}, "mean_difference": 1.66, "mean_absolute_difference_as_percent_of_the_mean_size": 452.7, "mean_absolute_difference_in_changes_between_members_as_percent_of_their_mean_size": 61.2}}}, {"quantity": "the adsorption energy, in eV", "methods_and_checks": ["A model of a step in thermal atomic layer etching. Materials and reagents are varied systematically, so this pair needn't be a known or workable etch. A star marks what is bound to the surface. Each gas is the one written molecule, though some would condense or form dimers, as those of Al and Ga do strongly. Plane-wave PAW DFT on slabs in the DFT code, with no zero-point terms. A learned potential proposed the structures, r²SCAN+rVV10 converged them, and any other method is a single point on those. This sort missed our check against the temperatures at which chlorosilanes begin to exchange Cl for F on fluoride powders, which tests only an order. Over 14 cases, the path's highest point over the free reagent in r²SCAN+rVV10 put 16 of 22 like pairs (73%) in the measured order, where the mark was 75% and chance gives 50%. No other reagent or sort of surface was tested. Si(CH₃)₄, which doesn't react, lay above SiCl₄ on 5 of the 5 fluorides that have both values, where the mark was 5 of 6. No single step's measured barrier was found. RPBE has no dispersion term, so can put a state that dispersion binds, as it does a large adsorbed molecule, far too high. The methods' agreement is therefore also counted without it. A search with twice the effort and another seed led DFT to a highest saddle or a product over 0.1 eV lower in 8 of 28 repeated cases (by up to 1.19 eV), and to another sort of outcome in 3. On bare oxides alone, it found a lower one in 4 of 7. "], "members": [{"member": "Al", "note": "F* + AlCl₃ → Cl* + AlFCl₂. The gas is bound as an adduct, by its Al to the surface's F. It's on the prepared surface, which can rebuild to a lower form. Its own record lists a doubt.", "r²SCAN+rVV10": -1.5, "HSE06-D3(BJ)": -1.56, "rev-vdW-DF2": -1.13, "RPBE": 0.21, "ωB97M-V": -1.56}, {"member": "B", "note": "F* + BCl₃ → Cl* + BFCl₂. It's on the prepared surface, which can rebuild to a lower form. Its own record lists a doubt.", "r²SCAN+rVV10": -0.44, "HSE06-D3(BJ)": -0.52, "rev-vdW-DF2": -0.33, "RPBE": 0.35, "ωB97M-V": -0.48}, {"member": "Ga", "note": "F* + GaCl₃ → Cl* + GaFCl₂. The gas is bound as an adduct, by its Ga to the surface's F. It's on the prepared surface, which can rebuild to a lower form. Its own record lists a doubt.", "r²SCAN+rVV10": -0.99, "HSE06-D3(BJ)": -1.14, "rev-vdW-DF2": -0.69, "RPBE": 0.36, "ωB97M-V": -1.02}], "agreement": {"margin": 0.03, "all methods but RPBE": {"on_each_member's_sign": {"agree": 3, "disagree": 0}, "on_each_pair's_order": {"agree": 3, "disagree": 0}}, "all methods": {"on_each_member's_sign": {"agree": 0, "disagree": 3}, "on_each_pair's_order": {"agree": 2, "disagree": 0, "too_close_to_tell": 1}}, "HSE06-D3(BJ) against r²SCAN+rVV10": {"on_each_member's_sign": {"agree": 3, "disagree": 0}, "on_each_pair's_order": {"agree": 3, "disagree": 0}, "mean_difference": -0.0967, "mean_absolute_difference_as_percent_of_the_mean_size": 9.9, "mean_absolute_difference_in_changes_between_members_as_percent_of_their_mean_size": 8.5}, "rev-vdW-DF2 against r²SCAN+rVV10": {"on_each_member's_sign": {"agree": 3, "disagree": 0}, "on_each_pair's_order": {"agree": 3, "disagree": 0}, "mean_difference": 0.26, "mean_absolute_difference_as_percent_of_the_mean_size": 26.6, "mean_absolute_difference_in_changes_between_members_as_percent_of_their_mean_size": 24.5}, "ωB97M-V against r²SCAN+rVV10": {"on_each_member's_sign": {"agree": 3, "disagree": 0}, "on_each_pair's_order": {"agree": 3, "disagree": 0}, "mean_difference": -0.0433, "mean_absolute_difference_as_percent_of_the_mean_size": 4.4, "mean_absolute_difference_in_changes_between_members_as_percent_of_their_mean_size": 2.8}, "RPBE against r²SCAN+rVV10": {"on_each_member's_sign": {"agree": 0, "disagree": 3}, "on_each_pair's_order": {"agree": 2, "disagree": 0, "too_close_to_tell": 1}, "mean_difference": 1.28, "mean_absolute_difference_as_percent_of_the_mean_size": 131.4, "mean_absolute_difference_in_changes_between_members_as_percent_of_their_mean_size": 86.8}}}, {"quantity": "the reaction energy, in eV", "methods_and_checks": ["A model of a step in thermal atomic layer etching. Materials and reagents are varied systematically, so this pair needn't be a known or workable etch. A star marks what is bound to the surface. Each gas is the one written molecule, though some would condense or form dimers, as those of Al and Ga do strongly. Plane-wave PAW DFT on slabs in the DFT code, with no zero-point terms. A learned potential proposed the structures, r²SCAN+rVV10 converged them, and any other method is a single point on those. This sort missed our check against the temperatures at which chlorosilanes begin to exchange Cl for F on fluoride powders, which tests only an order. Over 14 cases, the path's highest point over the free reagent in r²SCAN+rVV10 put 16 of 22 like pairs (73%) in the measured order, where the mark was 75% and chance gives 50%. No other reagent or sort of surface was tested. Si(CH₃)₄, which doesn't react, lay above SiCl₄ on 5 of the 5 fluorides that have both values, where the mark was 5 of 6. No single step's measured barrier was found. RPBE has no dispersion term, so can put a state that dispersion binds, as it does a large adsorbed molecule, far too high. The methods' agreement is therefore also counted without it. A search with twice the effort and another seed led DFT to a highest saddle or a product over 0.1 eV lower in 8 of 28 repeated cases (by up to 1.19 eV), and to another sort of outcome in 3. On bare oxides alone, it found a lower one in 4 of 7. "], "members": [{"member": "Al", "note": "F* + AlCl₃ → Cl* + AlFCl₂. It's on the prepared surface, which can rebuild to a lower form. Its own record lists a doubt.", "r²SCAN+rVV10": 0.17, "HSE06-D3(BJ)": 0.12, "rev-vdW-DF2": 0.15, "RPBE": 0.33, "ωB97M-V": 0.17}, {"member": "B", "note": "F* + BCl₃ → Cl* + BFCl₂. It's on the prepared surface, which can rebuild to a lower form. Its own record lists a doubt.", "r²SCAN+rVV10": -0.2, "HSE06-D3(BJ)": -0.26, "rev-vdW-DF2": -0.15, "RPBE": 0.01, "ωB97M-V": -0.22}, {"member": "Ga", "note": "F* + GaCl₃ → Cl* + GaFCl₂. It's on the prepared surface, which can rebuild to a lower form. Its own record lists a doubt.", "r²SCAN+rVV10": 0.75, "HSE06-D3(BJ)": 0.7, "rev-vdW-DF2": 0.74, "RPBE": 0.88, "ωB97M-V": 0.77}], "agreement": {"margin": 0.03, "all methods but RPBE": {"on_each_member's_sign": {"agree": 3, "disagree": 0}, "on_each_pair's_order": {"agree": 3, "disagree": 0}}, "all methods": {"on_each_member's_sign": {"agree": 2, "disagree": 0, "too_close_to_tell": 1}, "on_each_pair's_order": {"agree": 3, "disagree": 0}}, "HSE06-D3(BJ) against r²SCAN+rVV10": {"on_each_member's_sign": {"agree": 3, "disagree": 0}, "on_each_pair's_order": {"agree": 3, "disagree": 0}, "mean_difference": -0.0533, "mean_absolute_difference_as_percent_of_the_mean_size": 14.3, "mean_absolute_difference_in_changes_between_members_as_percent_of_their_mean_size": 1.1}, "rev-vdW-DF2 against r²SCAN+rVV10": {"on_each_member's_sign": {"agree": 3, "disagree": 0}, "on_each_pair's_order": {"agree": 3, "disagree": 0}, "mean_difference": 0.00667, "mean_absolute_difference_as_percent_of_the_mean_size": 7.1, "mean_absolute_difference_in_changes_between_members_as_percent_of_their_mean_size": 7.4}, "ωB97M-V against r²SCAN+rVV10": {"on_each_member's_sign": {"agree": 3, "disagree": 0}, "on_each_pair's_order": {"agree": 3, "disagree": 0}, "mean_difference": 0.0, "mean_absolute_difference_as_percent_of_the_mean_size": 3.6, "mean_absolute_difference_in_changes_between_members_as_percent_of_their_mean_size": 4.2}, "RPBE against r²SCAN+rVV10": {"on_each_member's_sign": {"agree": 2, "disagree": 0, "too_close_to_tell": 1}, "on_each_pair's_order": {"agree": 3, "disagree": 0}, "mean_difference": 0.167, "mean_absolute_difference_as_percent_of_the_mean_size": 44.6, "mean_absolute_difference_in_changes_between_members_as_percent_of_their_mean_size": 8.4}}}]}